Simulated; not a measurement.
{"formula": "Rb2S", "space_group": "Fm-3m", "property": "relaxed structure and ground state", "method": {"name": "r²SCAN+D3", "program": "dft", "in_general": "The crystal is relaxed with density functional theory in a plane-wave PAW code, using r²SCAN+D3, with spin. That is r²SCAN, a meta-GGA functional, with the D3(BJ) correction for dispersion forces. DFT starts from a learned potential's guess (PET-MAD or PET-OMat) where that lies near the starting structure, and from the starting structure too where the guess goes far. A few collinear magnetic orders are tried wherever a moment survives, and the relaxation keeps the starting symmetry unless such an order lowers it. All this is at 0 K, for perfectly ordered crystals, without zero-point energy, spin–orbit coupling or a Hubbard U. D3 adds an attraction between pairs of atoms, whose strength goes by their elements and their numbers of neighbours. It is used with Becke–Johnson damping and without its three-body term. D4 has one, but its pair terms differ too, since they depend on charges and have other fitted numbers. In the binding between layers, chains or molecules, that difference outweighed the triples in about half of 38 crystals that we compared. For some elements the pairs' strength can change abruptly with the number of neighbours, which put steps of up to 75 meV per atom in the energies of their measured crystals as we scaled the cells. Such steps turned up with Cr, Mn, Fe, Co, Ni, Ge, Mo, Tc, Ru, Pd, In, Sn, W, Re, Tl and Pb, though seldom with some of them."}, "values": {"volume_Å3_per_atom": 38.16, "density_g_per_cm3": 2.94, "formation_energy_eV_per_atom": -1.243, "band_gap_eV": 2.41, "least_direct_gap_eV": 2.81, "magnetic_order": "none"}, "structure": {"cell": {"a": 7.708}, "sites": [["Rb", "8c", 0.25, 0.25, 0.25], ["S", "4a", 0, 0, 0]], "relaxed_in": "r²SCAN+D3", "starting_structure": "a measured one from the Crystallography Open Database", "before_relaxation": {"space_group": "Fm-3m", "cell": {"a": 7.65}, "sites": [["Rb", "8c", 0.25, 0.25, 0.25], ["S", "4a", 0, 0, 0]]}}, "measured": ["Measured at an unlisted temperature: a = 7.650 Å (Wyckoff, Crystal Structures, volume 1, 1963; COD 9009068). The relaxed volume is 2.3% larger."], "notes_on_the_results": {"notes": ["Relaxed Rb₂S: space group Fm-3m, 3 atoms in the primitive cell, 38.16 Å³ per atom, 2.94 g/cm³", "Neighbours: Rb has 4 S at 3.34 Å [RbS₄ tetrahedron]. S has 8 Rb at 3.34 Å [SRb₈ cube]. The shortest Rb–Rb distance is 3.85 Å.", "Formation energy: −1.243 eV per atom, from bcc Rb (space group Im-3m) and orthorhombic S₈ (space group Fddd).", "Magnetism: no moments survive from a start with parallel spins.", "Band gap (r²SCAN+D3): 2.41 eV, indirect, from X to Γ. The least direct gap is 2.81 eV, at Γ."]}, "run_times": {"this_calculation": ["r²SCAN+D3 single point (3 atoms, 5×5×5 k-mesh, spin-polarised): 3 s on 4 vCPUs (AMD EPYC).", "r²SCAN+D3 relaxation, 2 runs (3 atoms): 4 s (5×5×5 k-mesh, 4 steps) and 4 s (7×7×7 k-mesh, 2 steps) on 4 vCPUs (AMD EPYC).", "r²SCAN+D3 single point with band energies, 2 runs (3 atoms, 5×5×5 k-mesh): 3 s (bands at 33 k-points) and 3 s (bands at 6 k-points) on 4 vCPUs (AMD EPYC).", "s-dftd3, D3 dispersion energies at several volumes (3 atoms): 1 s on 4 vCPUs (Intel Xeon).", "Together these used 72 vCPU-seconds."]}}